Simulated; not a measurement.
{"formula": "Sc9Ni5Ge8", "space_group": "Immm", "property": "electric field gradients and quadrupole couplings", "method": {"name": "r²SCAN", "program": "our DFT code", "known_error": "In our tests on 74 crystals, 83 quadrupole couplings of various elements lay typically 10% from the measured ones, and within 25% four times in five, though small ones can be far off."}, "notes": ["The gradients are for atoms at rest. Vzz is the tensor's principal value of largest size. A coupling is the size of eQVzz/h, for the isotope's tabulated quadrupole moment Q (Stone, IAEA, INDC(NDS)-0833, 2021). A site's number counts its element's sites in the structure's order."], "caution": "Some of these results are doubtful; see the notes after them.", "structure": {"cell": {"a": 3.926, "b": 8.983, "c": 21.049}, "sites": [["Sc", "2a", 0, 0, 0], ["Sc", "4j", 0.5, 0, 0.2253], ["Sc", "4j", 0.5, 0, 0.3884], ["Sc", "8l", 0, 0.2995, 0.4145], ["Ni", "2c", 0.5, 0.5, 0], ["Ni", "8l", 0, 0.2261, 0.1946], ["Ge", "4g", 0, 0.3223, 0], ["Ge", "4i", 0, 0, 0.1323], ["Ge", "8l", 0, 0.1402, 0.305]], "relaxed_in": "r²SCAN", "starting_structure": "a calculated one from the Materials Project"}, "values": {"sites": {"Sc1": {"Vzz_1e21_V_per_m2": 1.14, "asymmetry": 0.67, "Vzz_axis": "along b (towards a neighbouring Ge)", "isotope": "45Sc", "quadrupole_coupling_size_MHz": 6.08, "highest_NQR_line_MHz": 1.24}, "Sc2": {"Vzz_1e21_V_per_m2": -0.66, "asymmetry": 0.45, "Vzz_axis": "along a", "isotope": "45Sc", "quadrupole_coupling_size_MHz": 3.53, "highest_NQR_line_MHz": 0.741}, "Sc3": {"Vzz_1e21_V_per_m2": 0.29, "asymmetry": 0.89, "Vzz_axis": "along a", "isotope": "45Sc", "quadrupole_coupling_size_MHz": 1.54, "highest_NQR_line_MHz": 0.302}, "Sc4": {"Vzz_1e21_V_per_m2": -1.27, "asymmetry": 0.72, "Vzz_axis": "towards a neighbouring Ge", "isotope": "45Sc", "quadrupole_coupling_size_MHz": 6.73, "highest_NQR_line_MHz": 1.36}, "Ni1": {"Vzz_1e21_V_per_m2": -3.65, "asymmetry": 0.18, "isotope": "61Ni", "quadrupole_coupling_size_MHz": 14.3, "highest_NQR_line_MHz": 7.19}, "Ni2": {"Vzz_1e21_V_per_m2": 2.5, "asymmetry": 0.07, "isotope": "61Ni", "quadrupole_coupling_size_MHz": 9.79, "highest_NQR_line_MHz": 4.9}, "Ge1": {"Vzz_1e21_V_per_m2": -5.33, "asymmetry": 0.37, "isotope": "73Ge", "quadrupole_coupling_size_MHz": 25.3, "highest_NQR_line_MHz": 4.17}, "Ge2": {"Vzz_1e21_V_per_m2": 2.64, "asymmetry": 0.33, "isotope": "73Ge", "quadrupole_coupling_size_MHz": 12.5, "highest_NQR_line_MHz": 2.07}, "Ge3": {"Vzz_1e21_V_per_m2": 8.26, "asymmetry": 0.58, "isotope": "73Ge", "quadrupole_coupling_size_MHz": 39.2, "highest_NQR_line_MHz": 6.34}}}, "ground_state": {"method": "r²SCAN", "program": "our DFT code", "energy_above_hull_meV_per_atom": 61, "magnetic_order": "none"}, "notes_on_the_results": {"notes": ["The gradient at Ni1 and Ni2 is less sure than the known error says. In our repeats of gradients over 0.3 × 10²¹ V/m² that passed our other checks, our DFT code's and VASP's sizes differed by over a quarter at 17 of 48 sites of Ni and 12 of 44 of Ir, against 4% of all others.", "At Ni1, Ni2, Ge1, Ge2 and Ge3, a coarser mesh of k-points may change the gradient by up to a quarter, or by 0.04 × 10²¹ V/m² where it is small.", "Where the asymmetry is near 1, Vzz's sign and axis say little."]}, "run_times": {"this_property": ["Our DFT code, r²SCAN single point with electric field gradients, 2 runs (22 atoms): 43 s (320 k-points) and 55 s (512 k-points) on 16 vCPUs (AMD EPYC)."]}}